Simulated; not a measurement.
{"formula": "Sr2MgMoO6", "space_group": "I4/m", "property": "point defect", "of": {"defect": "Sr vacancy"}, "method": {"name": "HSE06 supercell at one k-point, with the atoms held where r²SCAN left them after a search in PBEsol, and corrected for its size", "program": "VASP 6.6.1, with our DFT code for the band gap and the permittivities, and pydefect 0.10.1 for the correction", "known_error": "This sort of defect wasn't checked systematically, but donors' levels deeper than 0.1 eV were 0.3 eV from measured ones on average, and anion vacancies' 0.5 eV; it binds localised holes less deeply than our study in r²SCAN, by up to 2 eV in the widest gaps."}, "notes": ["Charges from +2 to −2 were calculated, in a supercell of 60 atoms whose images lie 9.6 Å apart. There, at one mean-value k-point, away from Γ, VASP relaxed 35 defect structures with PBEsol, and then, with r²SCAN, the best at each charge that the defect held. A relaxation stops, often at its first step in the second functional, once it is predicted to gain under 4 meV more in the first or 8 meV in the second, and that gain is counted. One that runs out of steps may have up to 50 meV left. The size correction (after Kumagai and Oba) uses a static permittivity of 21 to 25 by axis.", "Only the nearest neighbours are listed, so longer bonds may be left out.", "In such a compound of Mo, HSE06's gap may be too wide as well as too narrow, and the levels' depths err with it.", "The remaining notes are on the crystal's structure and ground state.", "A measured crystal that otherwise matches it is reported with a distortion to a lower symmetry, which the calculated one lacks.", "The gap in r²SCAN is typically 20 to 30% too narrow, by our tests."], "caution": "Some of these results are doubtful; see the notes after them.", "structure": {"cell": {"a": 5.559, "c": 7.96}, "sites": [["Sr", "4d", 0, 0.5, 0.25], ["Mg", "2a", 0, 0, 0], ["Mo", "2b", 0, 0, 0.5], ["O", "4e", 0, 0, 0.259], ["O", "8h", 0.2239, 0.2946, 0]], "relaxed_in": "r²SCAN", "starting_structure": "a calculated one from the Materials Project"}, "values": {"host_band_gap_eV": 3.54, "stable_charges": null, "transition_levels": [{"charges": "+2/+1", "above_valence_band_eV": 1.0, "below_conduction_band_eV": 2.54}, {"charges": "+1/-2", "above_valence_band_eV": null, "below_conduction_band_eV": null}]}, "ground_state": {"method": "r²SCAN", "program": "our DFT code", "energy_above_hull_meV_per_atom": 0, "magnetic_order": "none"}, "notes_on_the_results": {"notes": ["VASP then ran HSE06 on five of the defect's structures and on the perfect cell, with the atoms held. Those are the states that were stable in r²SCAN or might become so, and the hybrid hasn't tested any other charge. The valence-band top is the perfect cell's highest level, moved by r²SCAN's step from its k-point to the true top, and the gap of 3.5 eV is HSE06's by our DFT code.", "The study in r²SCAN has these doubts. The closed shell at a charge of 0 came out unstable beside a stable open one, from whose structure it wasn't started. So a lower form or spin of it may have been missed, and its energy and levels aren't settled. With the Fermi level at the valence-band top, Mg on Sr's site and a distant vacancy of Mg together cost 4.0 eV less, so there this vacancy may turn into such a pair. By this method a hole also traps itself in the perfect crystal, by 0.55 eV, so no more than the rest of its depth binds it to the defect. The hybrid ran only on its structures, so a level beside a charge of 0 isn't settled here either.", "As the Fermi level rises through the gap, the defect's charge seems to go from +2 to +1, then −2. (+2/+1) lies 1.00 eV above the valence-band top and 2.54 eV below the conduction-band bottom. (+1/−2) isn't settled, and came out 1.09 eV above the valence-band top and 2.45 eV below the conduction-band bottom. It takes more than one electron at once (negative U), and there the charge 0 lies 0.18 eV higher and −1 lies 0.18 eV higher.", "Counting from the valence-band top, the study from r²SCAN's energies, in the same gap, has (+2/+1) at 0.86 eV; (+1/−1) at 0.91 eV; (−1/−2) at 1.06 eV. That study's energy at a charge of −1 isn't plain r²SCAN's, whose self-interaction tends to spread a carrier. The trapped hole's energy is taken from its orbital, as calculated in the same structure without that carrier. Not all of that study's levels are settled.", "At a charge of −2, its 12 nearest O (at first 2.61 to 3.00 Å away) move about 0.1 Å outwards. At a charge of +1, with one unpaired electron and 91% of the atoms' spin on two O, one O atom nearby moves 1.5 Å, and then has 1 O at 1.37 Å. At a charge of +2, one O atom nearby moves 1.9 Å, and then has 2 O at 1.48 Å.", "At a charge of +1, HSE06 leaves a force of 2.1 eV/Å, net of any in the perfect cell, on an atom, so that state might gain up to some tenths of an eV by relaxing. With self-interaction taken out, the study in r²SCAN traps a hole 1.06 eV from the valence-band top, at a charge of −1. Methods can differ by half an eV or more on such a carrier, even on one structure.", "At a charge of +2 and 0 at least one starting structure didn't settle, or rearranged the whole cell, and is left out. At a charge of 0 or above, the vacancy's holes can bond the anions around it in many ways. So further starting structures brought those anions together, or moved one towards the empty site. The most promising new structures, if any, were also relaxed in r²SCAN, and count where it finds them clearly lower. A still lower one isn't ruled out."]}, "run_times": {"this_property": ["Our DFT code, r²SCAN single point (10 atoms, 4×4×4 k-mesh): 7 s on 4 vCPUs (AMD EPYC).", "Our DFT code, HSE06 single point with band energies (10 atoms, 4×4×4 k-mesh, bands at 3 k-points): 27 s on 16 vCPUs (AMD EPYC).", "Our DFT code, r²SCAN single point with band energies (10 atoms, 6×6×6 k-mesh, bands at 4 k-points): 8 s on 4 vCPUs (AMD EPYC).", "Our DFT code, r²SCAN DFPT Γ-point phonons, permittivity and Born charges with their ground state (10 atoms, 5×5×5 k-mesh, further k-points of its own for the field's response): 13 s on 16 vCPUs (AMD EPYC).", "pydefect, finite-size charge corrections, 37 runs: 2 to 5 s each on 4 vCPUs, summing to 95 s.", "Its runs, timed or not, include those on the perfect crystal, and the semilocal search for the defect's structures."]}}